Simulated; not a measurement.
{"formula": "La8CoGa2", "space_group": "C2/m", "property": "electric field gradients and quadrupole couplings", "method": {"name": "r²SCAN", "program": "dft", "known_error": "In our tests on 74 crystals, none a known magnet or with a U, 83 quadrupole couplings lay typically 10% from the measured ones, but small ones can be far off, and in four salts with nearly degenerate d orbitals Fe's Mössbauer splittings were mostly 1.6 to 3 times too large."}, "notes": ["The gradients are for atoms at rest. Vzz is the tensor's principal value of largest size. A coupling is the size of eQVzz/h, for the isotope's tabulated quadrupole moment Q (Stone, IAEA, INDC(NDS)-0833, 2021). A site's number counts its element's sites in the structure's order.", "The gradients are those of the magnetic state, whose order, uneven filling of the orbitals or slight distortion can give a site a gradient or an asymmetry that the structure's symmetry forbids. Where it makes a site's atoms differ, the largest is given. An NQR line leaves out the hyperfine field of that order, which would split it.", "The remaining notes are on the crystal's structure and ground state.", "r²SCAN puts the magnetic metals Cr, Fe and Co too low in energy beside many of their compounds, so one that has been made can seem unstable, most of all where that element is among its competing phases.", "r²SCAN can give a metal moments that are too large, or that the real one lacks, and can choose the wrong order."], "caution": "Some of these results are doubtful; see the notes after them.", "values": {"sites": {"La1": {"Vzz_1e21_V_per_m2": 2.77, "asymmetry": 0.9, "isotope": "139La", "quadrupole_coupling_size_MHz": 13.8, "highest_NQR_line_MHz": 2.7}, "La2": {"Vzz_1e21_V_per_m2": -10.7, "asymmetry": 0.79, "isotope": "139La", "quadrupole_coupling_size_MHz": 53.5, "highest_NQR_line_MHz": 10.7}, "La3": {"Vzz_1e21_V_per_m2": -3.84, "asymmetry": 0.44, "isotope": "139La", "quadrupole_coupling_size_MHz": 19.1, "highest_NQR_line_MHz": 4.02}, "La4": {"Vzz_1e21_V_per_m2": -8.53, "asymmetry": 0.81, "isotope": "139La", "quadrupole_coupling_size_MHz": 42.5, "highest_NQR_line_MHz": 8.47}, "Co": {"Vzz_1e21_V_per_m2": -0.79, "asymmetry": 0.94, "isotope": "59Co", "quadrupole_coupling_size_MHz": 8.02, "highest_NQR_line_MHz": 1.56}, "Ga": {"Vzz_1e21_V_per_m2": -3.0, "asymmetry": 0.65, "Vzz_axis": "along b", "isotope": "69Ga", "quadrupole_coupling_size_MHz": 12.4, "highest_NQR_line_MHz": 6.62}}}, "structure": {"cell": {"a": 19.364, "b": 5.13, "c": 6.9, "beta": 106.5}, "sites": [["La", "4i", 0.0889, 0, 0.4405], ["La", "4i", 0.1564, 0, 0.9655], ["La", "4i", 0.2875, 0, 0.7108], ["La", "4i", 0.483, 0, 0.2024], ["Co", "2a", 0, 0, 0], ["Ga", "4i", 0.3213, 0, 0.2828]], "relaxed_in": "r²SCAN", "starting_structure": "a calculated one from the Alexandria database"}, "ground_state": {"method": "r²SCAN", "program": "dft", "energy_above_hull_meV_per_atom": 37, "magnetic_order": "ferromagnetic"}, "notes_on_the_results": {"notes": ["By Löwdin's projections, Ga's p orbital along the axis of Vzz holds 0.80 electrons, and the two across it 0.79 each on average. These counts move charge from anions to cations, so they compare only between sites with like neighbours, and to about 0.03 electron. In our tests an imbalance of under 0.2 electron followed the gradient poorly.", "At La1, La2, La3, La4 and Co, a coarser mesh of k-points may change the gradient by up to a quarter, or by 0.04 × 10²¹ V/m² where it is small.", "Where the asymmetry is near 1, Vzz's sign and axis say little."]}, "run_times": {"this_property": ["r²SCAN single point with electric field gradients, 2 runs (11 atoms, spin-polarised): 68 s (280 k-points) and 3.1 min (648 k-points) on 16 vCPUs (AMD EPYC).", "r²SCAN single point (11 atoms, 288 k-points, spin-polarised): 80 s on 16 vCPUs (AMD EPYC).", "Together these used 89 vCPU-minutes."]}}